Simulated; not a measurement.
{"formula": "B", "space_group": "Pnnm", "property": "point defect", "of": {"defect": "interstitial B"}, "method": {"name": "DD-RSH-CAM supercell at one k-point, with the atoms held where r²SCAN left them after a search in PBEsol, and corrected for its size", "program": "VASP 6.6.1, with our DFT code for the band gap and the permittivities, and pydefect 0.10.1 for the correction", "known_error": "This sort of defect wasn't checked systematically, but donors' levels deeper than 0.1 eV were 0.4 eV from measured ones on average, and anion vacancies' 0.2 eV."}, "notes": ["Charges from +3 to +1 were calculated, in a supercell of 112 atoms whose images lie 10.1 Å apart. There, at one mean-value k-point, away from Γ, VASP relaxed eight defect structures with PBEsol, and then, with r²SCAN, the best at each charge that the defect held. A relaxation stops, often at its first step in the second functional, once it is predicted to gain under 4 meV more in the first or 8 meV in the second, and that gain is counted. One that runs out of steps may have up to 50 meV left. The size correction (after Kumagai and Oba) uses a static permittivity of 9 to 21 by axis.", "Only its likeliest places were calculated, so a lower one may have been missed. Only the nearest neighbours are listed, so longer bonds may be left out.", "A shallow level's depth isn't the hybrid's own, since the model takes its mass and permittivity from the study in r²SCAN.", "The remaining notes are on the crystal's structure and ground state.", "A real form can lie above another if it is made at high pressure or temperature. DFT can also misrank two forms, as r²SCAN puts rutile above anatase, and hcp Co above bcc.", "The gap in r²SCAN is typically 20 to 30% too narrow, by our tests."], "caution": "Some of these results are doubtful; see the notes after them.", "structure": {"cell": {"a": 5.032, "b": 5.6, "c": 6.935}, "sites": [["B", "4g", 0.1479, 0.2292, 0], ["B", "4g", 0.3302, 0.9807, 0], ["B", "4g", 0.3357, 0.4924, 0], ["B", "8h", 0.1531, 0.4072, 0.2081], ["B", "8h", 0.1606, 0.7192, 0.1253]], "relaxed_in": "r²SCAN", "starting_structure": "a calculated one from the Materials Project"}, "values": {"host_band_gap_eV": 2.12, "stable_charges": [3, 1, 0], "further_charges_may_be_stable": true, "transition_levels": [{"charges": "+3/+1", "above_valence_band_eV": 0.34, "below_conduction_band_eV": 1.77}, {"charges": "+1/0", "above_valence_band_eV": 2.07, "below_conduction_band_eV": 0.04, "kind": "shallow donor"}]}, "ground_state": {"method": "r²SCAN", "program": "our DFT code", "energy_above_hull_meV_per_atom": 29, "magnetic_order": "none"}, "notes_on_the_results": {"notes": ["VASP then ran DD-RSH-CAM on three of the defect's structures and on the perfect cell, with the atoms held. Those are the states that were stable in r²SCAN or might become so, and the hybrid hasn't tested any other charge. The valence-band top is the perfect cell's highest level, moved by r²SCAN's step from its k-point to the true top, and the gap of 2.1 eV is DD-RSH-CAM's by our DFT code. DD-RSH-CAM's share of exact exchange falls from 100% at short range to 9% at long range, which is the inverse of the crystal's electronic permittivity, and is half way between at 0.3 Å.", "As the Fermi level rises through the gap, the defect's charge goes from +3 to +1, then 0. (+3/+1) lies 0.34 eV above the valence-band top and 1.77 eV below the conduction-band bottom. It takes more than one electron at once, but there the charge +2 lies 0.00 eV higher, so near that a negative U isn't shown. (+1/0) is shallow: no supercell had that charge, and a hydrogen-like model with a calculated band mass of 0.51 free-electron masses binds it by roughly 0.043 eV. No negative state was found to be stable in the gap.", "Counting from the valence-band top, the study from r²SCAN's energies, in HSE06's gap of 2.2 eV, has (+3/+2) at 0.41 eV; (+2/+1) at 0.49 eV; (+1/0) shallow, about 0.043 eV from the conduction-band bottom by a hydrogen-like model. That puts (+3/+2) 1.80 eV and (+2/+1) 1.73 eV below HSE06's conduction-band bottom.", "At a charge of +3, it has 9 B at 1.76 to 2.08 Å. At a charge of +1, it has 6 B at 1.54 to 1.82 Å.", "No run was made at a charge of 0, so a deeper state there isn't ruled out. No run was made at a negative charge, since the search stops where PBEsol shows no level of the defect's own for more electrons, so such a state isn't ruled out.", "The remaining notes are on the crystal's structure and ground state.", "Another structure of this formula, a measured one (COD 9017847) in space group R-3m, lies 29 meV per atom below the crystal."]}, "run_times": {"this_property": ["Our DFT code, r²SCAN DFPT permittivity and Born charges with their ground state (28 atoms, 72 k-points, further k-points of its own for the field's response): 27 s on 16 vCPUs (AMD EPYC).", "Our DFT code, RPA@r²SCAN dielectric matrix at one q-point with its ground state (28 atoms, 2 k-points, 815 empty bands, 150 eV screening cutoff): 10 s on 16 vCPUs (AMD EPYC).", "Our DFT code, DD-RSH-CAM single point (28 atoms, 54 k-points): 30 s on 16 vCPUs (AMD EPYC).", "Our DFT code, DD-RSH-CAM's screened stand-in single point with band energies (28 atoms, 54 k-points, bands at 7 k-points): 90 s on 16 vCPUs (AMD EPYC).", "Our DFT code, r²SCAN single point (28 atoms, 48 k-points): 5 s on 4 vCPUs (AMD EPYC).", "Our DFT code, HSE06 single point with band energies (28 atoms, 54 k-points, bands at 7 k-points): 84 s on 16 vCPUs (AMD EPYC).", "Our DFT code, r²SCAN single point with band energies (28 atoms, 108 k-points, bands at 4 k-points): 21 s on 4 vCPUs (AMD EPYC 7R43).", "Our DFT code, r²SCAN DFPT Γ-point phonons, permittivity and Born charges with their ground state (28 atoms, 72 k-points, further k-points of its own for the field's response): 5 s on one H100 GPU.", "pydefect, finite-size charge corrections, 14 runs: 2 to 3 s each on 4 vCPUs, summing to 30 s.", "Its runs, timed or not, include those on the perfect crystal, and the semilocal search for the defect's structures."]}}